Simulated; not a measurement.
{"formula": "Na8TiAs4", "space_group": "Fd-3m", "property": "refractive index and optical absorption", "method": {"name": "r²SCAN by independent particles, moved to HSE06's gap, without excitons, local fields, phonons or spin–orbit coupling", "program": "dft", "known_error": "In our tests on 54 crystals with direct gaps over 1.2 eV, it missed the refractive index measured below the gap by 3% on average, while Abbe numbers were about a quarter too high, and absorption near the edge was often only half the measured."}, "notes": ["The onsets share the error of HSE06's gap. In our tests on 150 semiconductors to which it gave 1 to 4 eV, HSE06 missed the measured gap by 0.3 eV on average, and was up to about 1 eV too narrow in ionic ones.", "The remaining notes are on the crystal's structure and ground state.", "The gap in r²SCAN is typically 20 to 30% too narrow, by our tests."], "caution": "Some of these results are doubtful; see the notes after them.", "values": {"refractive_index_at_long_wavelengths": 2.61, "electronic_permittivity": 6.82, "refractive_index_at_589_nm": 3.44, "abbe_number": null, "onset_of_direct_absorption_at_1_per_μm_eV": 1.89, "onset_above_band_gap_eV": 0.12, "onset_of_direct_absorption_at_10_per_μm_eV": 2.02, "direct_absorption_at_589_nm_per_μm": 17, "efficiency_of_an_ideal_solar_cell_0.5_μm_thick_by_direct_absorption_percent": 23.6}, "structure": {"origin_choice": 2, "cell": {"a": 13.717}, "sites": [["Na", "16c", 0, 0, 0], ["Na", "48f", 0.4039, 0.125, 0.125], ["Ti", "8a", 0.125, 0.125, 0.125], ["As", "32e", 0.23, 0.23, 0.23]], "relaxed_in": "r²SCAN", "starting_structure": "a calculated one from the Materials Project"}, "ground_state": {"method": "r²SCAN", "program": "dft", "energy_above_hull_meV_per_atom": 0, "magnetic_order": "none"}, "notes_on_the_results": {"notes": ["Every transition is moved up by 0.11 eV, which makes the least direct gap 1.77 eV, as in HSE06. That is also its band gap.", "The transition across r²SCAN's least direct gap, at Γ, is forbidden or nearly so: its Kane energy 2|p|²/m is under 0.01 eV. The first transition at that point whose mean Kane energy is 1 eV or more lies 0.15 eV higher.", "Up to 9 eV, the mean ε₂, smoothed, has 6 peaks, of which the lowest in energy and the most prominent are 4.9 at 2.2 eV, 12 at 2.9 eV, 8.0 at 3.9 eV and 9.7 at 4.5 eV.", "Light of 589 nm lies above the direct gap, so the index there is the real part of a complex one, which we haven't tested and which can change fast with the wavelength. The index rises by 0.1203 from 656 to 486 nm, for an Abbe number of 20.1, which doesn't count, since the crystal absorbs at or near those wavelengths.", "Sunlight (AM1.5G) offers 20.5 mA/cm² above the band gap of 1.77 eV, of which a film 500 nm thick on a mirror, with no reflection at its front, absorbs 17.5. With only the radiative loss of a perfect absorber with that gap, a film's efficiency would be 23.6%."]}, "run_times": {"this_property": ["HSE06 single point with band energies (26 atoms, 16 k-points, bands at 1 k-point): 56 s on 16 vCPUs (AMD EPYC).", "r²SCAN single point with independent-particle optics, 2 runs (26 atoms, 3×3×3 k-mesh): 21 s (1 k-point for the optics, 55 empty bands) and 7.9 min (128 empty bands) on 4 vCPUs (AMD EPYC).", "Together these used 48 vCPU-minutes."]}}